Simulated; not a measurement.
{"material": "amorphous Al₀.₅B₀.₅O₀.₆N₀.₆ on Si", "family": "amorphous insulators on silicon, germanium and other cubic channels", "design": {"channel": "Si", "host": "B", "guest": "Al", "share": 0.5, "nitrogen": 0.5}, "what": "one cell of amorphous Al₀.₅B₀.₅O₀.₆N₀.₆", "formula": "Al32B32N38O39", "method": "Quenched from the melt with the learned potential PET-MAD, which also gave the vibrations, and relaxed with its cell in r²SCAN (our DFT code). The gap with vibrations is from one snapshot, so its difference from the gap at rest is noisy. A gap is at Γ. It passes over one filled level for every 20 anions, and up to as many empty ones that are spread over fewer than ten atoms. The optical permittivity is from r²SCAN in VASP.", "check_against_measurements": {"summary": "This method failed its check, against internal photoemission from one group on 12 channels and photoemission from seven groups on silicon. Between channels, a change in the insulator's conduction edge over the channel's valence edge was 0.68 eV off (root mean square), where 0.5 was allowed and predicting no change gives 0.70. A change of insulator was 0.69 eV off for electrons, against 0.64, and 0.87 for holes, against 0.92. Without silica, both were about twice as far off as predicting no change. Against internal photoemission, the conduction edges of insulators other than silica lay 0.5 eV too low on silicon, on average, and 0.5 eV too high on germanium. Barriers for holes were 0.7 eV too high on average, and Al₂O₃'s and HfO₂'s on silicon 0.9 to 2.3 eV too high. Nine of the alloy channels weren't compared, SiGe among them. The channel's gap, which the barrier for electrons subtracts, is unchecked, as are the density, the permittivity and the bonds.", "properties": {}}, "caveats": ["By our own rule, a cell is partly crystallised if its cations' strongest Bragg peak is over half a perfect crystal's. Glassy ones have 0.15 to 0.4 of it, and some lie between.", "The hybrid's gaps of these glasses can miss those of real films by about 2 eV either way. Silica's is 9.9 eV against a measured 8.9 (Afanas'ev and Stesmans, 2000)."], "quench_ps": 14.1, "partly_crystallised": false, "density_g_cm3": 2.273, "optical_permittivity_zz": 2.895, "gap_ev": {"r2scan": 3.773, "hse06": 4.669, "dielectric_dependent_pbe0": 6.231, "dielectric_dependent_pbe0_with_vibrations": 5.933}, "cations": {"Al": {"anions_around": 4.125, "median_bond_angstrom": 1.853}, "B": {"anions_around": 2.875, "median_bond_angstrom": 1.423}}, "largest_force_left_ev_angstrom": 0.051, "structure_from_learned_potential": {"lattice_angstrom": [[12.0, 0.0, 0.0], [0.0, 12.0, 0.0], [0.0, 0.0, 12.0]], "sites_fractional": [["B", 0.4635, 0.5525, 0.4309], ["B", 0.3935, 0.9946, 0.9377], ["Al", 0.2137, 0.8619, 0.3959], ["Al", 0.1137, 0.0675, 0.2542], ["O", 0.9305, 0.807, 0.8961], ["N", 0.0406, 0.3826, 0.2437], ["Al", 0.7253, 0.2907, 0.8149], ["Al", 0.7757, 0.4627, 0.524], ["B", 0.5844, 0.1819, 0.4585], ["O", 0.8898, 0.7739, 0.3138], ["Al", 0.4216, 0.9716, 0.3308], ["N", 0.0754, 0.6745, 0.9035], ["O", 0.3846, 0.7339, 0.679], ["O", 0.4118, 0.9151, 0.6244], ["O", 0.4188, 0.295, 0.8946], ["O", 0.4793, 0.4383, 0.3955], ["N", 0.9465, 0.2685, 0.0906], ["N", 0.0745, 0.3824, 0.9139], ["Al", 0.5354, 0.8641, 0.0225], ["N", 0.2673, 0.3709, 0.9925], ["B", 0.7949, 0.2566, 0.6264], ["O", 0.7684, 0.1182, 0.0848], ["B", 0.5575, 0.6352, 0.1155], ["Al", 0.0579, 0.9928, 0.4926], ["Al", 0.0562, 0.7892, 0.8036], ["N", 0.851, 0.3413, 0.5852], ["Al", 0.9165, 0.9033, 0.005], ["O", 0.9189, 0.4571, 0.0892], ["N", 0.5442, 0.0283, 0.2647], ["B", 0.1127, 0.03, 0.0228], ["O", 0.1411, 0.9004, 0.7903], ["N", 0.5152, 0.5394, 0.7847], ["B", 0.7291, 0.0164, 0.0364], ["Al", 0.0015, 0.7552, 0.2193], ["N", 0.8414, 0.4143, 0.8327], ["Al", 0.9268, 0.3374, 0.9486], ["Al", 0.8626, 0.7133, 0.4409], ["B", 0.9322, 0.051, 0.6551], ["B", 0.5728, 0.3793, 0.4545], ["O", 0.4639, 0.0773, 0.9204], ["Al", 0.1442, 0.6525, 0.0366], ["Al", 0.2416, 0.1437, 0.4306], ["N", 0.7308, 0.9552, 0.2818], ["N", 0.5804, 0.3335, 0.739], ["Al", 0.41, 0.7626, 0.362], ["B", 0.2125, 0.9589, 0.8539], ["N", 0.676, 0.908, 0.6873], ["Al", 0.8786, 0.9285, 0.2762], ["Al", 0.1111, 0.2079, 0.6355], ["B", 0.1011, 0.6666, 0.3942], ["O", 0.7002, 0.6287, 0.8067], ["N", 0.4627, 0.172, 0.6809], ["O", 0.6675, 0.4299, 0.4343], ["B", 0.9355, 0.5714, 0.0777], ["N", 0.5584, 0.2784, 0.5241], ["N", 0.1656, 0.0038, 0.1269], ["Al", 0.7893, 0.5416, 0.8989], ["O", 0.8574, 0.2185, 0.8847], ["B", 0.1053, 0.2967, 0.2784], ["O", 0.9275, 0.9496, 0.4272], ["O", 0.9947, 0.5195, 0.6331], ["B", 0.9625, 0.6944, 0.9318], ["N", 0.2351, 0.2922, 0.8016], ["Al", 0.5053, 0.1956, 0.8414], ["B", 0.697, 0.618, 0.6888], ["Al", 0.66, 0.2294, 0.0576], ["N", 0.7839, 0.8319, 0.516], ["O", 0.1408, 0.5718, 0.3518], ["O", 0.5577, 0.1983, 0.1529], ["N", 0.1666, 0.2111, 0.307], ["N", 0.0174, 0.6264, 0.1478], ["B", 0.5388, 0.2648, 0.6464], ["O", 0.9163, 0.0244, 0.7601], ["O", 0.3792, 0.0712, 0.437], ["N", 0.3264, 0.8676, 0.2759], ["Al", 0.4254, 0.577, 0.6667], ["B", 0.1581, 0.4171, 0.9904], ["N", 0.1633, 0.0109, 0.3893], ["N", 0.5469, 0.8529, 0.8584], ["N", 0.5778, 0.526, 0.1482], ["B", 0.9659, 0.3645, 0.1495], ["O", 0.718, 0.5211, 0.6441], ["Al", 0.8964, 0.0825, 0.8873], ["O", 0.5885, 0.2076, 0.3464], ["N", 0.9885, 0.0406, 0.005], ["B", 0.8477, 0.9301, 0.5062], ["N", 0.5309, 0.7355, 0.0935], ["N", 0.399, 0.4228, 0.6697], ["N", 0.3284, 0.9403, 0.8509], ["O", 0.0477, 0.3084, 0.7256], ["O", 0.8362, 0.0168, 0.5821], ["O", 0.9593, 0.0599, 0.2428], ["N", 0.868, 0.569, 0.4743], ["O", 0.794, 0.9793, 0.9473], ["O", 0.1118, 0.7659, 0.3275], ["B", 0.054, 0.7687, 0.5733], ["N", 0.2387, 0.2199, 0.5621], ["B", 0.6046, 0.56, 0.8566], ["N", 0.7403, 0.1842, 0.6902], ["Al", 0.2746, 0.8891, 0.1288], ["Al", 0.6985, 0.0535, 0.6303], ["B", 0.2875, 0.4372, 0.0898], ["O", 0.4745, 0.5961, 0.5292], ["N", 0.6008, 0.0669, 0.5076], ["O", 0.6721, 0.7126, 0.6301], ["O", 0.2111, 0.766, 0.0882], ["Al", 0.1041, 0.5204, 0.2208], ["O", 0.1094, 0.8606, 0.533], ["N", 0.6432, 0.9567, 0.0848], ["O", 0.3566, 0.4357, 0.1771], ["O", 0.3989, 0.9329, 0.0412], ["N", 0.6485, 0.5141, 0.9539], ["B", 0.6369, 0.4629, 0.0607], ["Al", 0.4689, 0.4887, 0.245], ["N", 0.0238, 0.0938, 0.5982], ["Al", 0.416, 0.8541, 0.7692], ["O", 0.4402, 0.615, 0.3344], ["B", 0.31, 0.3135, 0.8969], ["O", 0.9343, 0.8624, 0.1425], ["Al", 0.3267, 0.2876, 0.67], ["Al", 0.9313, 0.4088, 0.7037], ["Al", 0.9189, 0.1278, 0.1174], ["N", 0.8823, 0.6253, 0.9867], ["N", 0.3173, 0.783, 0.4832], ["N", 0.0363, 0.6759, 0.4972], ["B", 0.7123, 0.8166, 0.6133], ["Al", 0.6266, 0.9605, 0.3912], ["B", 0.9677, 0.5767, 0.5404], ["N", 0.1821, 0.5047, 0.0842], ["B", 0.4987, 0.4249, 0.7406], ["B", 0.642, 0.9752, 0.2044], ["B", 0.1237, 0.3292, 0.8181], ["O", 0.1745, 0.0406, 0.9265], ["Al", 0.4472, 0.0572, 0.5732], ["B", 0.5621, 0.1481, 0.2507], ["O", 0.6917, 0.3665, 0.083], ["B", 0.619, 0.8791, 0.781], ["B", 0.3669, 0.8077, 0.5839], ["O", 0.639, 0.2125, 0.9131], ["O", 0.5167, 0.8622, 0.3979], ["O", 0.002, 0.7663, 0.672]]}, "structure_after_r2scan": {"lattice_angstrom": [[12.241, 0.122, -0.331], [0.122, 11.92, -0.031], [-0.331, -0.031, 11.855]], "sites_fractional": [["B", 0.4638, 0.5536, 0.4309], ["B", 0.3913, 0.0042, 0.9344], ["Al", 0.2186, 0.859, 0.3862], ["Al", 0.1109, 0.0593, 0.2546], ["O", 0.9292, 0.8079, 0.8925], ["N", 0.0471, 0.3856, 0.2495], ["Al", 0.7234, 0.293, 0.8173], ["Al", 0.7719, 0.4643, 0.5206], ["B", 0.5807, 0.1832, 0.46], ["O", 0.8849, 0.7707, 0.3146], ["Al", 0.4234, 0.974, 0.3245], ["N", 0.0699, 0.6701, 0.9031], ["O", 0.3794, 0.7383, 0.6799], ["O", 0.4131, 0.9178, 0.621], ["O", 0.4165, 0.2966, 0.8909], ["O", 0.4812, 0.4402, 0.3939], ["N", 0.9503, 0.2673, 0.0974], ["N", 0.0749, 0.3726, 0.9185], ["Al", 0.5351, 0.8719, 0.0182], ["N", 0.2694, 0.3651, 0.9944], ["B", 0.7921, 0.2593, 0.6269], ["O", 0.7706, 0.1186, 0.0893], ["B", 0.5598, 0.6418, 0.1129], ["Al", 0.0622, 0.9833, 0.4983], ["Al", 0.0509, 0.7873, 0.8034], ["N", 0.8471, 0.3413, 0.5841], ["Al", 0.911, 0.9024, 0.0038], ["O", 0.9238, 0.4576, 0.0872], ["N", 0.5429, 0.0291, 0.2605], ["B", 0.1061, 0.0231, 0.0222], ["O", 0.1449, 0.8865, 0.7926], ["N", 0.5131, 0.5443, 0.7867], ["B", 0.7284, 0.0192, 0.0356], ["Al", 0.9922, 0.7511, 0.2239], ["N", 0.8424, 0.415, 0.8314], ["Al", 0.9285, 0.337, 0.952], ["Al", 0.8557, 0.7159, 0.4429], ["B", 0.9371, 0.053, 0.6559], ["B", 0.5747, 0.378, 0.4523], ["O", 0.4657, 0.0811, 0.9208], ["Al", 0.1476, 0.6499, 0.036], ["Al", 0.2396, 0.1376, 0.4326], ["N", 0.7295, 0.9597, 0.2851], ["N", 0.5777, 0.3373, 0.7436], ["Al", 0.414, 0.7655, 0.3616], ["B", 0.2093, 0.957, 0.8529], ["N", 0.6789, 0.9108, 0.6898], ["Al", 0.8746, 0.9285, 0.2784], ["Al", 0.1187, 0.1996, 0.6456], ["B", 0.1039, 0.6633, 0.3995], ["O", 0.6978, 0.6295, 0.8021], ["N", 0.465, 0.1758, 0.6788], ["O", 0.6674, 0.4225, 0.4259], ["B", 0.941, 0.5721, 0.0763], ["N", 0.5597, 0.2812, 0.5263], ["N", 0.1615, 0.9937, 0.1272], ["Al", 0.7903, 0.5423, 0.8972], ["O", 0.8518, 0.22, 0.893], ["B", 0.1088, 0.2935, 0.2796], ["O", 0.9282, 0.9439, 0.4329], ["O", 0.9946, 0.515, 0.6368], ["B", 0.9613, 0.6943, 0.9298], ["N", 0.2309, 0.287, 0.8007], ["Al", 0.5066, 0.199, 0.8419], ["B", 0.6912, 0.6191, 0.6825], ["Al", 0.6634, 0.2315, 0.0609], ["N", 0.7794, 0.8381, 0.5144], ["O", 0.1519, 0.5714, 0.3581], ["O", 0.5623, 0.2003, 0.1493], ["N", 0.1679, 0.203, 0.3024], ["N", 0.0244, 0.6262, 0.1481], ["B", 0.5374, 0.269, 0.6474], ["O", 0.9213, 0.0271, 0.7615], ["O", 0.3783, 0.072, 0.4317], ["N", 0.3278, 0.8684, 0.2717], ["Al", 0.4184, 0.5798, 0.6674], ["B", 0.1609, 0.4099, 0.9939], ["N", 0.1614, 0.0044, 0.3943], ["N", 0.5456, 0.8594, 0.8524], ["N", 0.5807, 0.5311, 0.1459], ["B", 0.9708, 0.3656, 0.1536], ["O", 0.7049, 0.5208, 0.635], ["Al", 0.8898, 0.0833, 0.8864], ["O", 0.5794, 0.2107, 0.3467], ["N", 0.9839, 0.0381, 0.006], ["B", 0.8473, 0.9328, 0.5074], ["N", 0.5332, 0.7437, 0.0917], ["N", 0.3932, 0.4252, 0.6733], ["N", 0.324, 0.9552, 0.843], ["O", 0.0436, 0.3006, 0.727], ["O", 0.8367, 0.0226, 0.5811], ["O", 0.9592, 0.0546, 0.2458], ["N", 0.8634, 0.5715, 0.4785], ["O", 0.7891, 0.9817, 0.945], ["O", 0.1081, 0.7643, 0.3302], ["B", 0.0524, 0.7642, 0.5748], ["N", 0.2365, 0.2137, 0.5653], ["B", 0.6067, 0.5646, 0.8557], ["N", 0.7407, 0.1885, 0.6917], ["Al", 0.2777, 0.8861, 0.1211], ["Al", 0.7018, 0.0553, 0.6324], ["B", 0.2926, 0.4343, 0.0913], ["O", 0.4691, 0.5957, 0.532], ["N", 0.5989, 0.0678, 0.5083], ["O", 0.6736, 0.7161, 0.622], ["O", 0.2291, 0.7581, 0.0739], ["Al", 0.1134, 0.5193, 0.2245], ["O", 0.1133, 0.8518, 0.5427], ["N", 0.6444, 0.9624, 0.0817], ["O", 0.3669, 0.4352, 0.1774], ["O", 0.3974, 0.9388, 0.0375], ["N", 0.6559, 0.5187, 0.9546], ["B", 0.6419, 0.4674, 0.0619], ["Al", 0.4787, 0.4929, 0.2422], ["N", 0.0289, 0.0877, 0.6032], ["Al", 0.4113, 0.8634, 0.7671], ["O", 0.4473, 0.6187, 0.3319], ["B", 0.3093, 0.3095, 0.8972], ["O", 0.9257, 0.8599, 0.1434], ["Al", 0.3252, 0.2886, 0.6717], ["Al", 0.9309, 0.4055, 0.7049], ["Al", 0.9186, 0.1273, 0.1194], ["N", 0.8847, 0.6277, 0.9847], ["N", 0.321, 0.7824, 0.4773], ["N", 0.0377, 0.6688, 0.4982], ["B", 0.7125, 0.8209, 0.6119], ["Al", 0.6273, 0.9601, 0.3916], ["B", 0.9665, 0.574, 0.5424], ["N", 0.1863, 0.5001, 0.0882], ["B", 0.4957, 0.4286, 0.7444], ["B", 0.6422, 0.9792, 0.2027], ["B", 0.1209, 0.3218, 0.8206], ["O", 0.1646, 0.0344, 0.9263], ["Al", 0.4498, 0.059, 0.5704], ["B", 0.5593, 0.1498, 0.2481], ["O", 0.695, 0.3689, 0.0878], ["B", 0.6186, 0.8822, 0.7789], ["B", 0.3667, 0.8093, 0.5814], ["O", 0.6406, 0.2125, 0.9143], ["O", 0.5192, 0.8637, 0.397], ["O", 0.9939, 0.7653, 0.6685]]}, "run_times": ["r²SCAN and HSE06 on the channel's crystal in our DFT code (8 atoms): 26 s on 16 vCPUs (Intel Xeon).", "melt, quench and vibrations of the glass with PET-MAD, 6 runs (141 atoms): 1,379 to 2,141 s each on 4 vCPUs (Intel Xeon).", "r²SCAN relaxation of the glass in our DFT code, 6 runs (141 atoms): 123 to 477 s each on 16 vCPUs (AMD EPYC, Intel Xeon).", "levels of the glass in our DFT code, once with HSE06 and twice with dielectric-dependent PBE0, 6 runs (141 atoms): 166 to 374 s each on 16 vCPUs (AMD EPYC, Intel Xeon).", "melt and quench of the insulator on the channel with PET-MAD, 10 runs (259 atoms): 639 to 1,161 s each on 16 vCPUs (AMD EPYC, Intel Xeon).", "r²SCAN relaxation of the stack in our DFT code, 10 runs (259 atoms): 107 to 294 s each on 16 vCPUs (AMD EPYC, Intel Xeon)."]}